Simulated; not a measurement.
{"formula": "K3Cu2Br2Cl5", "space_group": "I4/mmm", "property": "orbital make-up of the electronic states", "method": {"name": "r²SCAN+U+rVV10 (U = 3 eV on Cu), with Löwdin's projections of the states", "program": "our DFT code", "known_error": "In our tests on eleven compounds of Cr to Ni, VASP's U, which acts on other orbitals than our DFT code's, gave the d states 1 to 9 points more of the valence edge, in one made the lowest empty state another band's, and moved the d states' centre up by up to 0.4 eV and the anion's p down by up to 0.6 in the five where those were compared, while another choice of orbitals often changes a share by 10 to 60% of itself."}, "notes": ["Our DFT code projects the states on free atoms' orbitals, made orthogonal by Löwdin's method, and our own script averages over energy, so counts and shares are approximate.", "A shell's centre is the mean energy of the middle 80% of its filled states, over all its element's atoms, and its marks are the means around their 10% and 90% points. Its count includes its share of the bonds, so a formally empty shell has one too.", "Energies are from the Fermi level, and states are counted down to −12 eV, or −17 for K 3p, Br 4p and Cl 3p. A shell may have gaps between its marks, so its centre is a mean and needn't be a level. Weight in a distant band can pull a mark far out, and the centre too.", "The U lowers the filled states of the shell that it acts on and raises the empty ones, so these figures depend on its size.", "Densities of states are of both spins, and are converged to about 5%, except beside narrow peaks and in dips. Those at the Fermi level are averaged over about 0.1 eV, so beside a steep edge they take in its tail.", "The empty d shell of K isn't projected on, though those of Ca, Sr and Ba are. So the other atoms' figures take in part of that weight, and can read up to about a fifth higher than they would beside one of those three.", "The rest of the states lies in shells that aren't named, such as most elements' outer s, or in no orbital, as between the atoms. Most metals' empty p shells aren't projected on, so their neighbours' counts and shares take in part of that weight.", "These states are calculated without spin–orbit coupling, which would split Br 4p.", "The remaining notes are on the crystal's structure and ground state.", "r²SCAN+U+rVV10 can choose the wrong magnetic order, or give one to a crystal that really has none."], "caution": "The crystal's structure or ground state is in some doubt; see the notes after the results.", "structure": {"cell": {"a": 4.86, "c": 25.029}, "sites": [["K", "2a", 0, 0, 0], ["K", "4e", 0, 0, 0.1744], ["Cu", "4e", 0, 0, 0.4053], ["Br", "4e", 0, 0, 0.3058], ["Cl", "2b", 0, 0, 0.5], ["Cl", "8g", 0, 0.5, 0.0915]], "relaxed_in": "r²SCAN+U+rVV10 (U = 3 eV on Cu)", "starting_structure": "a calculated one from the Alexandria database"}, "values": {"filled_shells": {"K 3p": {"electrons_per_atom": 6.0, "centre_eV": -12.29, "lower_mark_eV": -12.4, "upper_mark_eV": -12.2}, "Cu 3d": {"electrons_per_atom": 9.5, "centre_eV": -3.4, "lower_mark_eV": -4.6, "upper_mark_eV": -1.6}, "Br 4p": {"electrons_per_atom": 5.6, "centre_eV": -1.71, "lower_mark_eV": -3.5, "upper_mark_eV": -0.9}, "Cl 3p": {"electrons_per_atom": 5.6, "centre_eV": -2.43, "lower_mark_eV": -4.7, "upper_mark_eV": -1.0}}, "states_at_the_fermi_level_per_eV_per_atom": 0.17, "mean_states_per_eV_per_atom_in_ranges_from_the_fermi_level": {"−1.5 to 0 eV": 0.84, "−0.3 to 0 eV": 0.17, "0 to 0.3 eV": 0.16, "0 to 1.5 eV": 0.11}, "shares_at_the_fermi_level_percent": {"Cl 3p": 46, "Cu 3d": 40, "Br 4p": 10, "the rest": 3}, "states_at_the_fermi_level_per_eV_per_atom_of_its_element": {"Cu 3d": 0.41, "Br 4p": 0.1, "Cl 3p": 0.19}}, "ground_state": {"method": "r²SCAN+U+rVV10", "program": "our DFT code", "energy_above_hull_meV_per_atom": 30, "magnetic_order": "antiferromagnetic"}, "notes_on_the_results": {"notes": ["Within 1.5 eV of the Fermi level the density of states, per eV and atom and averaged over about 0.1 eV, is highest (1.83) at −1.25 eV. It stays above half of that from −2.43 to −0.83 eV, which reaches beyond those 1.5 eV. Within 1.5 eV of the Fermi level it is lowest (0.000) at the upper end of that range.", "The remaining notes are on the crystal's structure and ground state.", "The electrons with a U may settle in several states, and this is the lowest that a search found in this cell.", "The crystal comes out as a metal with its U, which suits insulators: a U favours moments, and an order of charges or orbitals that would open a gap can be missed."]}, "run_times": {"this_property": ["Our DFT code, r²SCAN+U+rVV10 single point with density of states (12 atoms, 8×8×8 k-mesh, 14×14×14 k-mesh for the density of states, spin-polarised): 4.2 min on 16 vCPUs (Intel Xeon)."]}}